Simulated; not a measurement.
{"material": "amorphous Hf₈₈Zr₁₂ oxide", "nominal_atomic_percent": {"Hf": 29.33, "O": 66.67, "Zr": 4.0}, "how_its_cells_were_made": "The learned potential PET-MAD-S 1.6 cooled 6 melts of about 99 atoms (starting temperature 4300 to 4500 K) at 95 to 290 K/ps, with its pressure corrected to DFT's, to 45% of their starting temperature, and then to 300 K in a few ps. VASP, in r²SCAN+rVV10 without spin, then relaxed each glass's atoms and volume at 0 K. Springs kept the hot anions from pairing. So fast a quench leaves more disorder than a real glass has, and the composition may really crystallise or unmix.", "cell": "Number 4 of 6. One cell's values scatter about the glass's.", "atoms_in_the_cell": {"Hf": 29, "O": 66, "Zr": 4}, "structure": {"method": "A learned potential's quench, last relaxed in r²SCAN+rVV10 by our DFT code.", "cubic_cell_side_angstrom": 10.51, "positions_angstrom": {"Hf": [[2.95, 8.48, 7.83], [6.05, 9.72, 6.67], [1.46, 0.63, 6.45], [4.96, 9.97, 2.91], [1.09, 10.48, 3.14], [1.42, 0.53, 10.26], [5.21, 9.58, 10.1], [5.58, 6.21, 7.07], [9.99, 8.36, 1.2], [0.19, 3.05, 8.2], [8.12, 0.27, 1.36], [6.94, 2.76, 6.56], [8.74, 0.65, 8.53], [3.42, 4.91, 9.44], [0.05, 6.05, 8.67], [2.8, 7.59, 0.96], [0.64, 4.65, 1.0], [8.79, 0.82, 4.93], [7.43, 7.8, 3.92], [3.36, 7.91, 4.66], [5.6, 4.95, 3.87], [6.82, 3.47, 9.56], [10.39, 8.27, 6.28], [6.06, 6.23, 0.63], [2.68, 4.79, 6.39], [8.69, 5.26, 5.74], [0.74, 6.4, 3.61], [3.96, 1.75, 8.49], [3.76, 2.52, 1.26]], "O": [[6.16, 10.39, 1.25], [3.83, 0.78, 10.39], [2.73, 6.94, 2.92], [5.05, 3.86, 2.32], [7.53, 0.78, 6.63], [7.81, 1.3, 3.12], [7.34, 4.63, 0.68], [10.13, 10.48, 1.72], [1.99, 2.18, 8.95], [10.17, 4.31, 9.81], [10.23, 1.38, 9.7], [3.66, 8.33, 9.67], [2.07, 1.23, 4.51], [9.44, 7.16, 10.02], [5.4, 8.35, 4.01], [10.28, 6.36, 1.82], [6.61, 7.87, 7.49], [8.34, 2.71, 8.39], [7.67, 9.43, 5.03], [1.36, 9.04, 0.46], [3.36, 1.36, 6.63], [4.56, 10.17, 8.1], [8.59, 2.86, 5.48], [6.55, 7.91, 10.26], [6.93, 10.04, 8.74], [3.61, 6.36, 7.86], [9.36, 9.41, 7.62], [1.08, 7.59, 7.83], [10.32, 1.56, 3.8], [4.73, 3.21, 10.11], [4.37, 5.81, 5.36], [7.56, 2.04, 0.43], [5.92, 2.14, 8.21], [4.36, 1.39, 2.84], [1.24, 3.09, 6.31], [2.03, 9.13, 5.97], [8.86, 9.68, 10.23], [3.95, 3.83, 7.64], [4.11, 6.04, 0.53], [10.33, 4.82, 4.64], [4.45, 8.25, 6.4], [6.31, 6.46, 2.6], [2.43, 3.81, 0.49], [9.82, 3.44, 1.99], [6.87, 6.37, 5.29], [5.63, 3.21, 5.11], [10.43, 10.05, 5.18], [0.57, 8.46, 3.03], [5.8, 5.37, 9.15], [4.42, 8.73, 1.39], [1.66, 4.76, 8.22], [9.41, 7.14, 4.74], [3.0, 3.69, 4.67], [3.05, 9.57, 3.48], [9.11, 6.94, 7.33], [9.85, 4.68, 7.28], [1.52, 4.61, 2.85], [5.27, 0.26, 5.06], [1.8, 6.6, 5.41], [8.23, 8.71, 2.24], [10.17, 1.3, 7.1], [1.84, 10.21, 8.33], [7.6, 4.5, 3.78], [7.06, 4.68, 7.08], [1.95, 1.28, 1.63], [1.64, 6.21, 10.34]], "Zr": [[0.92, 3.18, 4.21], [7.95, 3.32, 2.21], [4.06, 1.91, 4.79], [8.13, 8.19, 8.84]]}}, "density": {"method": "The volume that VASP's r²SCAN+rVV10 gave after the learned potential's quench.", "known_error": "It was 4% from the measured density (root mean square) in 45 oxide glasses and dense films.", "g_per_cm3": 9.44}, "thermal_conductivity": {"method": "Calculated by the harmonic theory of Allen and Feldman, in r²SCAN+rVV10 without spin, by our plane-wave PAW DFT code. That relaxed the cell's atoms again at its volume, to 0.003 eV/Å, and found its force constants by perturbation theory, at 500 eV and Γ. They were interpolated to 4×4×4 wavevectors, with the long-ranged forces of the Born charges. A mode's diffusivity sums its couplings to the others by the heat flux, and we gave that sum's delta function a Gaussian's standard deviation of 1.2 meV, which is four spacings of the lower half of the modes. The modes have Bose–Einstein statistics, and the structure is frozen at every temperature. Anharmonicity, the long free paths of sound waves, any electrons' heat and a film's interfaces are left out.", "known_error": "It usually reads low, and it failed its check on films. For about 55 bulk oxide glasses at room temperature, it gave a median 0.8 of the measured value, and 0.65 to 1.1 for eight in ten. About a quarter of those were measured as diffusivities, which we multiplied by our own heat capacities. For 19 oxide and nitride films the median was 0.8 too, but that range was 0.5 to 1.6, and it predicted the changes between one laboratory's films no better than assuming none. In–Zn and In–Ga–Zn oxides read 0.45 to 0.75, and no oxide of Hf or Zr could be checked. Other temperatures are nearly unchecked, and the cold values can be much lower still, as Si₃N₄'s was at 100 K.", "at_300_k_w_per_m_k": 0.952, "along_x_y_and_z_at_300_k_w_per_m_k": [0.916, 0.98, 0.959], "by_temperature_w_per_m_k": {"100 K": 0.451, "150 K": 0.636, "200 K": 0.777, "250 K": 0.879, "300 K": 0.952, "400 K": 1.04, "500 K": 1.09, "600 K": 1.12}}, "dielectric_response": {"method": "Perturbation theory in r²SCAN+rVV10 by our DFT code, on a shifted 2×2×2 mesh, with the ions' part from the harmonic modes at Γ. One soft mode can dominate that part in a cell.", "known_error": "These weren't themselves checked against measurements. In 356 oxide cells both constants were a median 2% above those of a method in VASP, whose static constant erred by about 25% against measured oxides. That one was 1.6 to 1.8 times too high for five of nine films with much La or Zr, and only 0.4 to 0.6 of the four highest measured constants, those of Nb₂O₅, SrTa₂O₆, LaLuO₃ and a bismuth borate.", "electronic_dielectric_constant": 4.65, "static_dielectric_constant": 24.0, "mean_born_charges_e": {"Hf": 5.12, "O": -2.56, "Zr": 5.06}}, "notes_on_the_results": {"remarks": ["2 of the 6 melts showed Bragg peaks at first, and ended amorphous only when cooled again, faster."]}, "run_times": ["r²SCAN+rVV10 relaxation, perturbation theory with a field and Allen–Feldman sums in our DFT code (99 atoms): 811 s on 16 vCPUs (AMD EPYC)."]}